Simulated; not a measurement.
{"formula": "Tl2AgYBr6", "space_group": "P2_1/c", "property": "Bader charges", "method": {"name": "r²SCAN+rVV10, with Bader's analysis of the density", "program": "our DFT code", "known_error": "In our tests on over 100 crystals, our DFT code's and VASP's mean charges of an element differed by 0.01 e in the median, and by about 0.3 e at most, in perchlorates, where our DFT code's match a calculation with all the electrons."}, "notes": ["A Bader charge is not an oxidation state: in a salt it's usually smaller, and in an alloy it also counts how the atoms share the space.", "Our own script averages the atoms' charges, and gives any maximum of the density on a bond between two like atoms of a non-metal or metalloid to those atoms.", "The values leave out spin–orbit coupling.", "The remaining notes are on the crystal's structure and ground state.", "r²SCAN+rVV10 puts Cu's and Ag's filled d levels too high, so such a compound's gap is typically 1 to 2 eV too narrow, and can close."], "structure": {"cell": {"a": 7.319, "b": 7.947, "c": 12.889, "beta": 123.18}, "sites": [["Tl", "4e", 0.2122, 0.0889, 0.748], ["Ag", "2a", 0, 0, 0], ["Y", "2d", 0.5, 0, 0.5], ["Br", "4e", 0.1384, 0.1853, 0.454], ["Br", "4e", 0.2766, 0.6964, 0.455], ["Br", "4e", 0.3532, 0.0154, 0.2501]], "relaxed_in": "r²SCAN+rVV10", "starting_structure": "a calculated one from the Alexandria database"}, "values": {"mean_charges_e": {"Tl": 0.71, "Ag": 0.56, "Y": 2.08, "Br": -0.68}, "mean_basin_volumes_Å3": {"Tl": 31.1, "Ag": 19.8, "Y": 14.7, "Br": 36.2}}, "ground_state": {"method": "r²SCAN+rVV10", "program": "our DFT code", "energy_above_hull_meV_per_atom": 21, "magnetic_order": "none"}, "run_times": {"this_property": ["Our DFT code, r²SCAN+rVV10 single point with Bader charges (20 atoms, 72 k-points): 29 s on 16 vCPUs (Intel Xeon)."]}}